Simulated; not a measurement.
{"series": "on TiN(111), with a full layer of O in the places of the next N, and H on one O in three: HfL₄ binds at O–H and loses L as HL", "what_changes": "the ligand L", "about": "These values are gathered from the members' own records, and the series may have further members that aren't given here. A pair of members is compared in the methods that have both. The methods disagree on it if two put it in opposite orders, each by more than any stated margin, and it's otherwise too close to tell if one is within that margin. Signs are counted likewise. A percentage is null where the mean size is within the margin. Agreement between methods doesn't show that they're right.", "quantities": [{"quantity": "the largest rise on the whole way from the reactants to the products, any desorption included, in eV", "methods_and_checks": ["Plane-wave PAW DFT on slabs in the DFT code, with no zero-point terms. A learned potential proposed the structures, r²SCAN+rVV10 converged them, and any other method is a single point on those. This sort of step missed our check against measurements. Against 4 measured apparent activation energies, of silanes with silica's OH and of water with Al–CH₃, with zero-point terms added, r²SCAN+rVV10 was off by 0.27 eV on average (31% of their mean size), and too low in 2. On the same structures the error was 0.26 eV (30%) in HSE06-D3(BJ), 0.28 eV (33%) in rev-vdW-DF2, 0.48 eV (56%) in RPBE. Of 5 differences over 0.3 eV between those cases, r²SCAN+rVV10 had the right sign in 3, and was off by 0.45 eV (55%) on average. One reference was measured in supercritical CO₂, and one is our slope through two measured rates. No barrier of a metal precursor, or on a nitride, was checked. As a rough test of energies, one molecule's ligand exchanges in r²SCAN+rVV10 released this share of a whole cycle's measured heat, which includes the film's condensation: 72% for Al₂O₃. RPBE has no dispersion term, so can put a state that dispersion binds, as it does a large adsorbed molecule, far too high. The methods' agreement is therefore also counted without it."], "members": [{"member": "Cl", "note": "Its own record lists a doubt.", "r²SCAN+rVV10": 0.76, "rev-vdW-DF2": 0.72, "RPBE": 1.09}, {"member": "NMe₂", "note": "No saddle was found. Its own record lists a doubt.", "r²SCAN+rVV10": 0.0}]}, {"quantity": "the reaction energy, in eV", "methods_and_checks": ["Plane-wave PAW DFT on slabs in the DFT code, with no zero-point terms. A learned potential proposed the structures, r²SCAN+rVV10 converged them, and any other method is a single point on those. This sort of step missed our check against measurements. Against 4 measured apparent activation energies, of silanes with silica's OH and of water with Al–CH₃, with zero-point terms added, r²SCAN+rVV10 was off by 0.27 eV on average (31% of their mean size), and too low in 2. On the same structures the error was 0.26 eV (30%) in HSE06-D3(BJ), 0.28 eV (33%) in rev-vdW-DF2, 0.48 eV (56%) in RPBE. Of 5 differences over 0.3 eV between those cases, r²SCAN+rVV10 had the right sign in 3, and was off by 0.45 eV (55%) on average. One reference was measured in supercritical CO₂, and one is our slope through two measured rates. No barrier of a metal precursor, or on a nitride, was checked. As a rough test of energies, one molecule's ligand exchanges in r²SCAN+rVV10 released this share of a whole cycle's measured heat, which includes the film's condensation: 72% for Al₂O₃. RPBE has no dispersion term, so can put a state that dispersion binds, as it does a large adsorbed molecule, far too high. The methods' agreement is therefore also counted without it."], "members": [{"member": "Cl", "note": "Its own record lists a doubt.", "r²SCAN+rVV10": -1.17, "rev-vdW-DF2": -1.0, "RPBE": 0.01}, {"member": "NMe₂", "note": "Its own record lists a doubt.", "r²SCAN+rVV10": -1.83, "rev-vdW-DF2": -1.64, "RPBE": -0.3}], "agreement": {"margin": 0.03, "all methods but RPBE": {"on_each_member's_sign": {"agree": 2, "disagree": 0}, "on_each_pair's_order": {"agree": 1, "disagree": 0}}, "all methods": {"on_each_member's_sign": {"agree": 1, "disagree": 0, "too_close_to_tell": 1}, "on_each_pair's_order": {"agree": 1, "disagree": 0}}, "rev-vdW-DF2 against r²SCAN+rVV10": {"on_each_member's_sign": {"agree": 2, "disagree": 0}, "on_each_pair's_order": {"agree": 1, "disagree": 0}, "mean_difference": 0.18, "mean_absolute_difference_as_percent_of_the_mean_size": 12.0, "mean_absolute_difference_in_changes_between_members_as_percent_of_their_mean_size": 3.0}, "RPBE against r²SCAN+rVV10": {"on_each_member's_sign": {"agree": 1, "disagree": 0, "too_close_to_tell": 1}, "on_each_pair's_order": {"agree": 1, "disagree": 0}, "mean_difference": 1.35, "mean_absolute_difference_as_percent_of_the_mean_size": 90.3, "mean_absolute_difference_in_changes_between_members_as_percent_of_their_mean_size": 53.0}}}]}